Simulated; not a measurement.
{"formula": "TlCu2GaS4", "space_group": "I-42m", "property": "relaxed structure and formation energy", "method": {"name": "r²SCAN", "program": "dft", "known_error": "On compounds other than oxides and halides in our tests, it missed measured formation enthalpies by 0.06 eV per atom and volumes by 1.6% on average. Its competing phases and elements may have used any of our builds. Put on one zero, their energies agreed within 0.13 meV per atom in nine of ten, but about one magnetic run in fifty ended in another state."}, "notes": ["A learned potential took the relaxation's first steps, and DFT finished it. No distortion of lower symmetry was looked for, except any that an order of spins or orbitals brings, so the crystal may be unstable against one.", "The values with spin–orbit coupling rest on a further run, with no atom moved. All the others leave it out.", "The hull is built from a list of measured and predicted phases of these elements, in the same method. Most of those were relaxed by a learned potential and then loosely by DFT, which in a few left the potential's cell as it was.", "In our tests the cohesive energies of 22 transition metals missed by 0.4 eV per atom on average, and a compound carries its elements' errors in proportion.", "Without spin–orbit coupling, which lowers free atoms of Tl, Pb, Bi and Po, the cohesive energy is too high.", "The formation energy is relative to hcp Tl, fcc Cu, α-Ga and orthorhombic S₈.", "Our list of phases has no other structure of this formula, so none was compared.", "r²SCAN puts Cu's and Ag's filled d levels too high, so such a compound's gap is typically 0.6 to 1.1 eV too narrow, and can close."], "caution": "Some of these results are doubtful; see the notes after them.", "structure": {"cell": {"a": 5.503, "c": 10.75}, "sites": [["Tl", "2a", 0, 0, 0], ["Cu", "4d", 0, 0.5, 0.25], ["Ga", "2b", 0, 0, 0.5], ["S", "8i", 0.2274, 0.2274, 0.3633]], "relaxed_in": "r²SCAN", "before_relaxation": {"source": "a calculated one from the Alexandria database", "space_group": "I-42m", "cell": {"a": 5.564, "c": 10.833}, "sites": [["Tl", "2a", 0, 0, 0], ["Cu", "4d", 0, 0.5, 0.25], ["Ga", "2b", 0, 0, 0.5], ["S", "8i", 0.2274, 0.2274, 0.3624]]}}, "values": {"formation_energy_eV_per_atom": -0.509, "energy_above_hull_meV_per_atom": 26, "cohesive_energy_eV_per_atom": 3.57, "band_gap_eV": 0.0, "states_at_fermi_level_per_eV_per_atom": 0.011, "unenhanced_sommerfeld_coefficient_mJ_per_K2_per_mol_of_atoms": 0.03, "density_g_per_cm3": 5.4, "volume_Å3_per_atom": 20.35, "magnetic_order": "none", "formation_energy_with_spin_orbit_eV_per_atom": -0.504, "band_gap_with_spin_orbit_eV": 0.0, "states_at_fermi_level_with_spin_orbit_per_eV_per_atom": 0.0, "dimensions_of_bonding": 3, "is_polar": false, "nearest_neighbours_Å": {"Cu–S": 2.3, "Ga–S": 2.3, "Tl–S": 2.58}, "neighbours": {"Tl": "4 S at 2.58 Å [TlS₄ tetrahedron]", "Cu": "4 S at 2.30 Å [CuS₄ tetrahedron, angles 106 to 116°]", "Ga": "4 S at 2.30 Å [GaS₄ tetrahedron, angles 101 to 114°]", "S": "1 Ga at 2.30 Å, 2 Cu at 2.30 Å and 1 Tl at 2.58 Å"}, "shortest_distances_of_other_pairs_Å": {"Tl–Cu": 3.85, "Cu–Ga": 3.85, "Tl–Ga": 3.89, "Cu–Cu": 3.89}, "lowest_mixture_of_other_formulas": [{"formula": "TlGaS2", "space_group": "C2/c", "share_of_atoms": 0.5, "formation_energy_eV_per_atom": -0.777, "structure_is_from": "the Materials Project"}, {"formula": "CuS", "space_group": "R-3m", "share_of_atoms": 0.5, "formation_energy_eV_per_atom": -0.293, "structure_is_from": "our own calculations"}], "energy_above_that_mixture_meV_per_atom": 26}, "notes_on_the_results": {"notes": ["The states at the Fermi level are averaged over about 0.1 eV. The mesh of k-points doesn't resolve so few, so they and the Sommerfeld coefficient are only rough.", "Through its 4 S, Tl shares corners with 8 Cu and 4 Ga. Through its 4 S, Cu shares corners with 4 Tl, 4 Cu (Cu–S–Cu 115°) and 4 Ga. Through its 4 S, Ga shares corners with 4 Tl and 8 Cu.", "The CuS in the mixture lies 8 meV per atom below a measured form, which is in space group P6_3/mmc (COD 9009723).", "No lower state came from starting with parallel spins.", "Any gap is under 0.05 eV, as the valence and conduction bands touch or nearly do. They are at most 0.01 eV apart.", "With spin–orbit coupling any gap is at most 0.05 eV."]}, "run_times": {"relaxation_and_ground_state": ["The learned potential PET-MAD, first guess at the structure, which DFT may not use (8 atoms): 12 s on 4 vCPUs (AMD EPYC).", "r²SCAN single point, 5 runs (8 atoms): from 10 s (200 k-points, spin-polarised, light settings) to 20 s (75 k-points, spin-polarised) on 4 vCPUs (Intel Xeon), summing to 74 s.", "r²SCAN relaxation (8 atoms, 245 k-points, 4 steps): 28 s on 4 vCPUs (Intel Xeon).", "r²SCAN single point with band energies, 2 runs (8 atoms, 245 k-points): 15 s (bands at 3 k-points) and 62 s (bands at 153 k-points) on 4 vCPUs (Intel Xeon).", "r²SCAN single point with band energies (8 atoms, 245 k-points, bands at 399 k-points): 22 s on 16 vCPUs (Intel Xeon).", "r²SCAN single point with density of states (8 atoms, 147 k-points, 1,176-point k-mesh for the density of states): 19 s on 4 vCPUs (Intel Xeon).", "r²SCAN+SOC single point with density of states (8 atoms, 147 k-points, 1,176-point k-mesh for the density of states): 62 s on 16 vCPUs (Intel Xeon).", "r²SCAN+SOC single point with band energies (8 atoms, 147 k-points, bands at 9 k-points): 15 s on 16 vCPUs (Intel Xeon).", "Together these used 40 vCPU-minutes."]}}